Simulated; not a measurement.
{"formula": "LiCaAlF6", "space_group": "P-31c", "property": "effective masses", "method": {"name": "r²SCAN without spin–orbit coupling or phonons, as the bare bands' conductivity masses, averaged over each edge's carriers at 300 K", "program": "The DFT code and BoltzTraP2 26.3.1", "known_error": "We have no test on bands as narrow as its holes', whose masses depend strongly on the functional, and whose real carriers often hop as small polarons, while in our tests the electrons' masses of 12 semiconductors were 8% off HSE06's."}, "notes": ["A carrier's mass is the harmonic mean over directions.", "The distance to the next band is the least at one k-point, among the states within 0.1 eV of the edge.", "Coordinates of k are in the reciprocal axes of the conventional cell.", "The remaining notes are on the crystal's structure and ground state.", "The gap of a halide in r²SCAN is typically 25 to 35% too narrow, by our tests."], "structure": {"cell": {"a": 4.987, "c": 9.653}, "sites": [["Li", "2c", "1/3", "2/3", 0.25], ["Ca", "2b", 0, 0, 0], ["Al", "2d", "2/3", "1/3", 0.25], ["F", "12i", 0.0284, 0.3755, 0.6434]], "relaxed_in": "r²SCAN", "starting_structure": "a measured one from the Crystallography Open Database"}, "values": {"electron_mass_mₑ": 0.6, "electron_masses_by_direction_mₑ": {"in the ab plane": 0.6, "along c": 0.59}, "electron_density_of_states_mass_mₑ": 0.59, "effective_density_of_conduction_states_at_300_K_per_cm3": 1.1e+19, "conduction_bottom_at": "Γ", "distance_to_the_next_conduction_band_eV": 1.25, "hole_mass_mₑ": 23, "hole_masses_by_direction_mₑ": {"in the ab plane": 33, "along c": 15}, "hole_density_of_states_mass_mₑ": 36, "effective_density_of_valence_states_at_300_K_per_cm3": 5.5e+21, "valence_top_at": "near k = (0.24, 0.19, 0.04)", "distance_to_the_next_valence_band_eV": 0.0}, "ground_state": {"method": "r²SCAN", "program": "dft", "energy_above_hull_meV_per_atom": 0, "magnetic_order": "none"}, "run_times": {"this_property": ["r²SCAN single point with band energies, 2 runs (18 atoms, 48 k-points): 6 s (bands at 1 k-point) and 12 s (bands at 44 k-points) on 4 vCPUs (AMD EPYC).", "r²SCAN single point with band energies, 4 runs (18 atoms, 48 k-points): from 7 s (bands at 67 k-points) to 17 s (bands at 320 k-points) on 16 vCPUs (AMD EPYC), summing to 44 s.", "BoltzTraP2, band interpolation and Boltzmann transport (18 atoms, 11 bands, 273 irreducible k-points): 7 s on 4 vCPUs (AMD EPYC).", "Together these used 13 vCPU-minutes."]}}